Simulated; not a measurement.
{"formula": "C16H15N3O", "space_group": "P2_1", "property": "electric field gradients and quadrupole couplings", "method": {"name": "r²SCAN+rVV10", "program": "dft", "known_error": "In our tests on 74 crystals, 83 quadrupole couplings of various elements lay typically 10% from the measured ones, and within 25% four times in five, though small ones can be far off."}, "notes": ["The gradients are for atoms at rest. Vzz is the tensor's principal value of largest size. A coupling is the size of eQVzz/h, for the isotope's tabulated quadrupole moment Q (Stone, IAEA, INDC(NDS)-0833, 2021). A site's number counts its element's sites in the structure's order.", "Our tests had no ²H, and no ¹⁴N in a molecule. Where water or a CH₃, NH₃ or NH₄ group turns, a measured coupling is an average, and can be far smaller.", "The remaining notes are on the crystal's structure and ground state.", "In a crystal of molecules, the gap in r²SCAN+rVV10 was typically 35 to 45% narrower than by G₀W₀ in our tests."], "structure": {"cell": {"a": 11.085, "b": 5.565, "c": 11.739, "beta": 119.47}, "sites": [["C", "2a", 0.0089, 0.0257, 0.1119], ["C", "2a", 0.0401, 0.845, 0.3216], ["C", "2a", 0.0735, 0.8476, 0.221], ["C", "2a", 0.0956, 0.6734, 0.4194], ["C", "2a", 0.1638, 0.6721, 0.2217], ["C", "2a", 0.1878, 0.5, 0.4205], ["C", "2a", 0.2204, 0.5003, 0.3196], ["C", "2a", 0.2447, 0.8408, 0.8349], ["C", "2a", 0.2483, 0.3231, 0.5281], ["C", "2a", 0.2504, 0.0113, 0.9228], ["C", "2a", 0.3176, 0.6214, 0.8769], ["C", "2a", 0.3316, 0.9577, 0.056], ["C", "2a", 0.3641, 0.1606, 0.5403], ["C", "2a", 0.3978, 0.5653, 0.0082], ["C", "2a", 0.403, 0.7382, 0.0966], ["C", "2a", 0.4486, 0.0624, 0.6774], ["H", "2a", 0.0316, 0.477, 0.6778], ["H", "2a", -0.0013, 0.2022, 0.1466], ["H", "2a", 0.0684, 1.0432, 0.061], ["H", "2a", 0.0957, 0.4668, 0.9597], ["H", "2a", 0.0682, 0.6717, 0.4962], ["H", "2a", 0.1893, 0.6699, 0.1437], ["H", "2a", 0.1829, 0.8775, 0.731], ["H", "2a", 0.195, 0.1795, 0.89], ["H", "2a", 0.2864, 0.3623, 0.3141], ["H", "2a", 0.3092, 0.4929, 0.8039], ["H", "2a", 0.3167, 0.0092, 0.473], ["H", "2a", 0.3812, -0.0142, 0.7112], ["H", "2a", 0.4303, 0.2525, 0.5097], ["H", "2a", 0.4529, 0.3967, 0.0403], ["H", "2a", 0.5189, 0.9216, 0.6815], ["O", "2a", 0.2066, 0.3061, 0.6068], ["N", "2a", 0.3595, 0.0879, 0.1655], ["N", "2a", 0.4416, 0.9614, 0.2679], ["N", "2a", 0.4697, 0.7502, 0.2295]], "relaxed_in": "r²SCAN+rVV10", "starting_structure": "a measured one from the Crystallography Open Database"}, "values": {"sites": {"C1": {"Vzz_1e21_V_per_m2": 0.72, "asymmetry": 0.69}, "C2": {"Vzz_1e21_V_per_m2": 2.83, "asymmetry": 0.1}, "C3": {"Vzz_1e21_V_per_m2": 3.6, "asymmetry": 0.2}, "C4": {"Vzz_1e21_V_per_m2": 3.49, "asymmetry": 0.1}, "C5": {"Vzz_1e21_V_per_m2": 2.77, "asymmetry": 0.14}, "C6": {"Vzz_1e21_V_per_m2": 2.24, "asymmetry": 0.41}, "C7": {"Vzz_1e21_V_per_m2": 3.4, "asymmetry": 0.11}, "C8": {"Vzz_1e21_V_per_m2": 2.75, "asymmetry": 0.09}, "C9": {"Vzz_1e21_V_per_m2": 5.04, "asymmetry": 0.14}, "C10": {"Vzz_1e21_V_per_m2": 2.78, "asymmetry": 0.27}, "C11": {"Vzz_1e21_V_per_m2": 3.04, "asymmetry": 0.12}, "C12": {"Vzz_1e21_V_per_m2": -2.01, "asymmetry": 0.59}, "C13": {"Vzz_1e21_V_per_m2": 0.87, "asymmetry": 0.54}, "C14": {"Vzz_1e21_V_per_m2": 2.44, "asymmetry": 0.45}, "C15": {"Vzz_1e21_V_per_m2": -2.65, "asymmetry": 0.08}, "C16": {"Vzz_1e21_V_per_m2": 3.82, "asymmetry": 0.24}, "H1": {"Vzz_1e21_V_per_m2": 2.87, "asymmetry": 0.06, "isotope": "2H", "quadrupole_coupling_size_MHz": 0.198, "highest_NQR_line_MHz": 0.152}, "H2": {"Vzz_1e21_V_per_m2": 2.79, "asymmetry": 0.04, "isotope": "2H", "quadrupole_coupling_size_MHz": 0.193, "highest_NQR_line_MHz": 0.146}, "H3": {"Vzz_1e21_V_per_m2": 2.8, "asymmetry": 0.04, "isotope": "2H", "quadrupole_coupling_size_MHz": 0.194, "highest_NQR_line_MHz": 0.148}, "H4": {"Vzz_1e21_V_per_m2": 2.75, "asymmetry": 0.04, "isotope": "2H", "quadrupole_coupling_size_MHz": 0.19, "highest_NQR_line_MHz": 0.145}, "H5": {"Vzz_1e21_V_per_m2": 2.88, "asymmetry": 0.03, "isotope": "2H", "quadrupole_coupling_size_MHz": 0.199, "highest_NQR_line_MHz": 0.151}, "H6": {"Vzz_1e21_V_per_m2": 2.89, "asymmetry": 0.06, "isotope": "2H", "quadrupole_coupling_size_MHz": 0.199, "highest_NQR_line_MHz": 0.152}, "H7": {"Vzz_1e21_V_per_m2": 2.86, "asymmetry": 0.06, "isotope": "2H", "quadrupole_coupling_size_MHz": 0.198, "highest_NQR_line_MHz": 0.151}, "H8": {"Vzz_1e21_V_per_m2": 2.92, "asymmetry": 0.05, "isotope": "2H", "quadrupole_coupling_size_MHz": 0.202, "highest_NQR_line_MHz": 0.154}, "H9": {"Vzz_1e21_V_per_m2": 2.83, "asymmetry": 0.05, "isotope": "2H", "quadrupole_coupling_size_MHz": 0.195, "highest_NQR_line_MHz": 0.149}, "H10": {"Vzz_1e21_V_per_m2": 2.77, "asymmetry": 0.06, "isotope": "2H", "quadrupole_coupling_size_MHz": 0.191, "highest_NQR_line_MHz": 0.146}, "H11": {"Vzz_1e21_V_per_m2": 2.68, "asymmetry": 0.04, "isotope": "2H", "quadrupole_coupling_size_MHz": 0.185, "highest_NQR_line_MHz": 0.141}, "H12": {"Vzz_1e21_V_per_m2": 2.68, "asymmetry": 0.09, "isotope": "2H", "quadrupole_coupling_size_MHz": 0.185, "highest_NQR_line_MHz": 0.143}, "H13": {"Vzz_1e21_V_per_m2": 2.78, "asymmetry": 0.06, "isotope": "2H", "quadrupole_coupling_size_MHz": 0.192, "highest_NQR_line_MHz": 0.147}, "H14": {"Vzz_1e21_V_per_m2": 2.86, "asymmetry": 0.07, "isotope": "2H", "quadrupole_coupling_size_MHz": 0.198, "highest_NQR_line_MHz": 0.152}, "H15": {"Vzz_1e21_V_per_m2": 2.71, "asymmetry": 0.07, "isotope": "2H", "quadrupole_coupling_size_MHz": 0.187, "highest_NQR_line_MHz": 0.144}, "O": {"Vzz_1e21_V_per_m2": -17.6, "asymmetry": 0.26, "isotope": "17O", "quadrupole_coupling_size_MHz": 10.9, "highest_NQR_line_MHz": 3.23}, "N1": {"Vzz_1e21_V_per_m2": -8.7, "asymmetry": 0.36, "Vzz_axis": "at 65° to its shortest bond (to N)", "isotope": "14N", "quadrupole_coupling_size_MHz": 4.3, "highest_NQR_line_MHz": 3.61}, "N2": {"Vzz_1e21_V_per_m2": -9.48, "asymmetry": 0.58, "Vzz_axis": "at 47° to its shortest bond (to N)", "isotope": "14N", "quadrupole_coupling_size_MHz": 4.68, "highest_NQR_line_MHz": 4.19}, "N3": {"Vzz_1e21_V_per_m2": -6.49, "asymmetry": 0.48, "Vzz_axis": "at 89° to its shortest bond (to N)", "isotope": "14N", "quadrupole_coupling_size_MHz": 3.21, "highest_NQR_line_MHz": 2.79}}}, "ground_state": {"method": "r²SCAN+rVV10", "program": "dft", "energy_above_hull_meV_per_atom": 208, "magnetic_order": "none"}, "notes_on_the_results": {"notes": ["By Löwdin's projections, N1's p orbital along the axis of Vzz holds 1.54 electrons, and the two across it 1.11 each on average; N2's p orbital along the axis of Vzz holds 1.48 electrons, and the two across it 1.06 each on average; N3's p orbital along the axis of Vzz holds 1.47 electrons, and the two across it 1.14 each on average. These counts move charge from anions to cations, so they compare only between sites with like neighbours, and to about 0.03 electron. In our tests such counts followed large changes of a gradient, but not always those of about 10%.", "The remaining notes are on the crystal's structure and ground state.", "Its volume ends 8% smaller than in the measured structure from which it began. The calculation leaves out thermal and zero-point expansion."]}, "run_times": {"this_property": ["r²SCAN+rVV10 single point with electric field gradients (70 atoms, 64 k-points): 41 s on 16 vCPUs (Intel Xeon).", "r²SCAN+rVV10 single point (70 atoms, 64 k-points): 79 s on 16 vCPUs (Intel Xeon).", "Together these used 32 vCPU-minutes."]}}